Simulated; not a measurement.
{"formula": "ZrSnS3", "space_group": "Pnma", "property": "the electronic and static permittivities, Born charges and optical vibrations at Γ", "method": {"name": "the dielectric response, starting from the crystal as relaxed in r²SCAN+rVV10", "program": "our DFT code", "run_in": "r²SCAN+rVV10", "as_run": ["Our DFT code calculated the response to a field by perturbation theory in r²SCAN, and the vibrations at Γ from displacements in r²SCAN+rVV10, for the relaxed crystal."], "by_quantity": ["birefringence: r²SCAN, of the electrons alone, at long wavelengths; in size", "electronic permittivity: r²SCAN", "refractive index: r²SCAN, of the electrons alone, at long wavelengths"], "in_general": "Perturbation theory gives the electronic permittivity and, except in most magnets, the Born charges. Where it can't take the ground state's functional, another stands in. Harmonic vibrations give the ions' part. Against measurements, r²SCAN's electronic permittivity was typically 5% off (HSE06's 2%), at worst 31% high or 66% low, and the top frequency 3%. Across 120 crystals, r²SCAN's static permittivity was typically 4% off below 20, and 21% above. Our DFT code gives the electrons' response and force constants. A repeat uses VASP. Our own scripts take slopes where runs give only forces or Berry phases, impose symmetry and sum rules, find the modes, and apply Gonze and Lee's formulas.", "caveats": ["In our tests r²SCAN's ε∞ was 7% above measurement in GaAs, but 29% in Cu₂O, whose band edge has d states."]}, "notes": ["Our DFT code calculated the response to a field by perturbation theory in r²SCAN, and the vibrations at Γ from displacements in r²SCAN+rVV10, for the relaxed crystal."], "caution": "Some of these results are doubtful; see the notes after them.", "values": {"electronic_permittivity": "8.49 (in r²SCAN)", "static_permittivity": 22.7, "refractive_index": "2.914 (in r²SCAN)", "birefringence": "0.23 (in r²SCAN)", "lowest_optical_vibration_at_Γ_in_cm⁻¹": 33, "highest_vibration_at_Γ_without_the_longitudinal_shift_in_cm⁻¹": 337, "highest_vibration_at_Γ_with_the_longitudinal_shift_in_cm⁻¹": 339}, "structure": {"cell": {"a": 9.303, "b": 3.728, "c": 13.83}, "sites": [["Zr", "4c", 0.1622, 0.25, 0.0484], ["Sn", "4c", 0.0445, 0.25, 0.6715], ["S", "4c", 0.0113, 0.25, 0.8921], ["S", "4c", 0.1702, 0.25, 0.4928], ["S", "4c", 0.2719, 0.25, 0.2167]], "relaxed_in": "r²SCAN+rVV10", "starting_structure": "a measured one from the Crystallography Open Database"}, "notes_on_the_results": {"notes": ["Electronic permittivity ε∞, with the ions held: 8.23 along a, 9.29 along b and 7.94 along c, with a mean of 8.49. Well below the gap and above the vibrations, the mean gives a refractive index of 2.914, and the birefringence is 0.230. In r²SCAN, whose gaps are usually too narrow, the least direct gap is only 1.13 eV, so the index and the figures that follow from it may be too large. In our tests r²SCAN's ε∞ was 7% above measurement in GaAs, but 29% in Cu₂O, whose band edge has d states.", "Born charges in e, as means over directions: Zr +4.92 (principal values +2.48, +5.50 and +6.79), Sn +2.90 (principal values +2.27, +2.96 and +3.46), S1 −2.90 (principal values −3.25, −3.16 and −2.29), S2 −2.66 (principal values −3.86, −2.41 and −1.70), S3 −2.26 (principal values −2.71, −2.64 and −1.43).", "Static permittivity, with the ions free and the cell held: 16.3 along a, 31.0 along b and 20.7 along c, with a mean of 22.7. Of the 14.2 that the ions add to the mean, 6.68 comes from the vibration at 172 cm⁻¹ (kinetic energy 67% S and 28% Zr), 2.49 from that at 58 cm⁻¹ (48% Sn, 28% Zr and 23% S) and 1.53 from that at 244 cm⁻¹ (73% S and 17% Zr). The lowest vibration that adds 0.1 or more is at 35 cm⁻¹ (42% Sn, 31% Zr and 27% S), and adds 0.13. The polar vibrations' mean frequency, weighted by what each adds and taken over inverse squares, is 102 cm⁻¹.", "Optical vibrations at Γ, without the longitudinal shift, run from 33 to 337 cm⁻¹, and number 57. The lowest one's kinetic energy is 41% Sn, 31% Zr and 28% S, and the highest one's 68% S and 30% Zr. With the field that a long polar wave brings, the highest frequency in any direction is 339 cm⁻¹."], "on_the_method": {"caveats": ["In r²SCAN, whose gaps are usually too narrow, the least direct gap is only 1.13 eV, so the index and the figures that follow from it may be too large."]}}, "run_times": {"this_calculation": ["Our DFT code, r²SCAN+rVV10 finite-difference Γ-point phonons with their ground state (20 atoms, 60 k-points): 3.5 min on 16 vCPUs (Intel Xeon).", "Our DFT code, r²SCAN DFPT permittivity and Born charges with their ground state (20 atoms, 60 k-points, further k-points of its own for the field's response): 95 s on 16 vCPUs (AMD EPYC).", "Together these used 81 vCPU-minutes."]}}